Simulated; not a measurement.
{"formula": "TlPuO3(SeO3)", "space_group": "P1", "property": "electric field gradients and quadrupole couplings", "method": {"name": "r²SCAN+U (U = 1 eV on Pu)", "program": "dft", "known_error": "In our tests on 74 crystals, none a known magnet or with a U, 83 quadrupole couplings lay typically 10% from the measured ones, but small ones can be far off, and in four salts with nearly degenerate d orbitals Fe's Mössbauer splittings were mostly 1.6 to 3 times too large."}, "notes": ["The gradients are for atoms at rest. Vzz is the tensor's principal value of largest size. A coupling is the size of eQVzz/h, for the isotope's tabulated quadrupole moment Q (Stone, IAEA, INDC(NDS)-0833, 2021). A site's number counts its element's sites in the structure's order.", "Spin–orbit coupling is left out, which can move the gradients at and beside Tl and Pu. In our tests it moved some heavy elements' by next to nothing, and Bi's in Bi₂Se₃ by over half.", "We haven't compared a gradient at Tl with measurement, so the known error doesn't cover it.", "The gradients are those of the magnetic state, whose order, uneven filling of the orbitals or slight distortion can give a site a gradient or an asymmetry that the structure's symmetry forbids. Where it makes a site's atoms differ, the largest is given. An NQR line leaves out the hyperfine field of that order, which would split it.", "The remaining notes are on the crystal's structure and ground state.", "With spin–orbit coupling a gap in r²SCAN+U is usually too narrow, so it needn't be nearer the real one than the gap without.", "r²SCAN+U can choose the wrong magnetic order, or give one to a crystal that really has none."], "caution": "Some of these results are doubtful; see the notes after them.", "values": {"sites": {"Tl": {"Vzz_1e21_V_per_m2": 6.74, "asymmetry": 0.95}, "Pu": {"Vzz_1e21_V_per_m2": null}, "Se": {"Vzz_1e21_V_per_m2": -33.0, "asymmetry": 0.17}, "O1": {"Vzz_1e21_V_per_m2": 5.91, "asymmetry": 0.2, "Vzz_axis": "towards a neighbouring Pu", "isotope": "17O", "quadrupole_coupling_size_MHz": 3.66, "highest_NQR_line_MHz": 1.09}, "O2": {"Vzz_1e21_V_per_m2": 4.29, "asymmetry": 0.31, "Vzz_axis": "towards a neighbouring Pu", "isotope": "17O", "quadrupole_coupling_size_MHz": 2.66, "highest_NQR_line_MHz": 0.782}, "O3": {"Vzz_1e21_V_per_m2": 14.0, "asymmetry": 0.39, "Vzz_axis": "towards a neighbouring Se", "isotope": "17O", "quadrupole_coupling_size_MHz": 8.66, "highest_NQR_line_MHz": 2.53}, "O4": {"Vzz_1e21_V_per_m2": 12.3, "asymmetry": 0.28, "Vzz_axis": "towards a neighbouring Se", "isotope": "17O", "quadrupole_coupling_size_MHz": 7.64, "highest_NQR_line_MHz": 2.26}, "O5": {"Vzz_1e21_V_per_m2": 13.1, "asymmetry": 0.71, "Vzz_axis": "towards a neighbouring Se", "isotope": "17O", "quadrupole_coupling_size_MHz": 8.09, "highest_NQR_line_MHz": 2.24}, "O6": {"Vzz_1e21_V_per_m2": 4.7, "asymmetry": 0.25, "Vzz_axis": "towards a neighbouring Pu", "isotope": "17O", "quadrupole_coupling_size_MHz": 2.91, "highest_NQR_line_MHz": 0.861}}}, "structure": {"cell": {"a": 5.223, "b": 5.947, "c": 6.344, "alpha": 121.62, "beta": 91.71, "gamma": 90.91}, "sites": [["Tl", "1a", 0, 0, 0], ["Pu", "1a", 0.5345, 0.6386, 0.3165], ["Se", "1a", 0.5441, 0.2441, 0.5611], ["O", "1a", 0.3305, 0.358, 0.0656], ["O", "1a", 0.3187, 0.6924, 0.5477], ["O", "1a", 0.3601, 1.0012, 0.3143], ["O", "1a", 0.738, 0.3576, 0.4223], ["O", "1a", 0.7371, 1.0253, 0.5921], ["O", "1a", 0.767, 0.5953, 0.1014]], "relaxed_in": "r²SCAN+U (U = 1 eV on Pu)", "starting_structure": "a calculated one from the Alexandria database"}, "ground_state": {"method": "r²SCAN+U", "program": "dft", "energy_above_hull_meV_per_atom": 240, "magnetic_order": "antiferromagnetic"}, "notes_on_the_results": {"notes": ["In 10²¹ V/m², Vzz comes out as +110 (asymmetry 0.66) at Pu. That isn't given as a value, since the f shell may be partly filled, and this calculation can't be relied on for which of its orbitals are filled.", "By Löwdin's projections, O3's p orbital along the axis of Vzz holds 1.38 electrons, and the two across it 1.75 each on average; O4's p orbital along the axis of Vzz holds 1.39 electrons, and the two across it 1.74 each on average; O5's p orbital along the axis of Vzz holds 1.37 electrons, and the two across it 1.72 each on average. These counts move charge from anions to cations, so they compare only between sites with like neighbours, and to about 0.03 electron. In our tests such counts followed large changes of a gradient, but not always those of about 10%.", "Where the asymmetry is near 1, Vzz's sign and axis say little.", "The remaining notes are on the crystal's structure and ground state.", "The ground state's moments on plutonium are the spins alone, without the orbital moments that spin–orbit coupling brings. The real moments on plutonium, and their order, may be quite different, or they may vanish.", "The electrons with a U may settle in several states, and this is the lowest that a search found in this cell."]}, "run_times": {"this_property": ["r²SCAN+U single point with electric field gradients (18 atoms, 126 k-points, spin-polarised): 3.1 min on 16 vCPUs (Intel Xeon).", "r²SCAN+U single point (18 atoms, 126 k-points, spin-polarised): 3.2 min on 16 vCPUs (Intel Xeon).", "Together these used 1.7 vCPU-hours."]}}